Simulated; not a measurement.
{"formula": "Mg2Mo3O8", "space_group": "P6_3mc", "property": "point defect", "of": {"defect": "O vacancy", "site": ["O", "6c", 0.4875, 0.5125, 0.5806]}, "method": {"name": "DD-RSH-CAM supercell at one k-point, with the atoms held where r²SCAN left them after a search in PBEsol, and corrected for its size", "program": "VASP 6.6.1, with our DFT code for the band gap and the permittivities, and pydefect 0.10.1 for the correction", "known_error": "Seven anion vacancies' levels were 0.2 eV from measured ones on average."}, "notes": ["The remaining notes are on the crystal's structure and ground state.", "The gap in r²SCAN is typically 20 to 30% too narrow, by our tests."], "caution": "Some of these results are doubtful; see the notes after them.", "values": {"stable_charges": null, "transition_levels": null}, "structure": {"cell": {"a": 5.754, "c": 9.923}, "sites": [["Mg", "2b", "1/3", "2/3", 0], ["Mg", "2b", "1/3", "2/3", 0.4355], ["Mo", "6c", 0.1455, 0.8545, 0.6968], ["O", "2a", 0, 0, 0.0543], ["O", "2b", "1/3", "2/3", 0.8024], ["O", "6c", 0.1674, 0.8326, 0.3138], ["O", "6c", 0.4875, 0.5125, 0.5806]], "relaxed_in": "r²SCAN", "starting_structure": "a measured one from the Crystallography Open Database"}, "ground_state": {"method": "r²SCAN", "program": "our DFT code", "energy_above_hull_meV_per_atom": 0, "magnetic_order": "none"}, "notes_on_the_results": {"notes": ["Charges from +2 to −2 were calculated, in a supercell of 78 atoms whose images lie 9.9 Å apart. There, at one mean-value k-point, away from Γ, VASP relaxed 13 defect structures with PBEsol, and then, with r²SCAN, the best at each charge that the defect held. A relaxation stops, often at its first step in the second functional, once it is predicted to gain under 4 meV more in the first or 8 meV in the second, and that gain is counted. One that runs out of steps may have up to 50 meV left. The size correction (after Kumagai and Oba) uses a static permittivity of 6.8 to 13.8 by axis. Of three sites it is on the one that is lowest at a charge of +2, by 0.59 and 1.13 eV in PBEsol. Its other charges were started only there, and on another site its levels may differ. Of the four sites that O has, only three were calculated.", "VASP then ran DD-RSH-CAM on five of the defect's structures and on the perfect cell, with the atoms held. Those are the states that were stable in r²SCAN or might become so, and the hybrid hasn't tested any other charge. The valence-band top is the perfect cell's highest level, moved by r²SCAN's step from its k-point to the true top, and the gap of 3.6 eV is DD-RSH-CAM's by our DFT code. DD-RSH-CAM's share of exact exchange falls from 100% at short range to 18% at long range, which is the inverse of the crystal's electronic permittivity, and is half way between at 0.3 Å. Where a band edge is made of d levels whose shell isn't full, DD-RSH-CAM's gap can be far too wide: by 1 to 3 eV in the monoxides from MnO to NiO (Liu et al., 2020, J. Phys.: Condens. Matter 32, 015502). In our tests it is 0.7 eV too wide in TiO₂, whose shell is empty, and in LiCoO₂, whose cobalt has no moment, it is 6.5 eV where HSE06 gives 4.2.", "Its levels in DD-RSH-CAM aren't settled, since not every run finished soundly.", "Counting from the valence-band top, the study from r²SCAN's energies, in HSE06's gap of 3.0 eV, has (+2/+1) at 1.38 eV; (+1/0) at 1.67 eV; (0/−1) at 2.61 eV. That puts (+2/+1) 1.60 eV, (+1/0) 1.31 eV and (0/−1) 0.37 eV below HSE06's conduction-band bottom.", "These further numbers aren't settled. By DD-RSH-CAM's own states, at +2, +1, 0 and −1, (+2/+1) lies 1.70 eV below the conduction-band bottom, (+1/0) lies 1.52 eV below the conduction-band bottom and (0/−1) lies 0.58 eV below the conduction-band bottom."]}, "run_times": {"this_property": ["Our DFT code, r²SCAN DFPT permittivity and Born charges with their ground state (26 atoms, 75 k-points, further k-points of its own for the field's response): 23 s on 16 vCPUs (AMD EPYC).", "Our DFT code, RPA@r²SCAN dielectric matrix at one q-point with its ground state (26 atoms, 4 k-points, 1,187 empty bands, 150 eV screening cutoff): 29 s on 16 vCPUs (AMD EPYC).", "Our DFT code, DD-RSH-CAM single point (26 atoms, 48 k-points): 53 s on 16 vCPUs (AMD EPYC).", "Our DFT code, DD-RSH-CAM's screened stand-in single point with band energies (26 atoms, 48 k-points, bands at 1 k-point): 74 s on 16 vCPUs (AMD EPYC).", "Our DFT code, r²SCAN single point (26 atoms, 48 k-points): 14 s on 4 vCPUs (Intel Xeon).", "Our DFT code, HSE06 single point with band energies (26 atoms, 48 k-points, bands at 1 k-point): 59 s on 16 vCPUs (AMD EPYC).", "Our DFT code, r²SCAN single point with band energies (26 atoms, 75 k-points, bands at 4 k-points): 21 s on 4 vCPUs (Intel Xeon).", "Our DFT code, r²SCAN DFPT Γ-point phonons, permittivity and Born charges with their ground state (26 atoms, 75 k-points, further k-points of its own for the field's response): 3.0 min on 16 vCPUs (Intel Xeon).", "pydefect, finite-size charge corrections, 17 runs: 2 to 3 s each on 4 vCPUs, summing to 42 s.", "Its runs, timed or not, include those on the perfect crystal, and the semilocal search for the defect's structures."]}}